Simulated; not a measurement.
{"formula": "Ca8AsP3I4", "space_group": "R-3m", "property": "point defect", "of": {"defect": "As on P's site"}, "method": {"name": "r²SCAN+rVV10 supercell at one k-point, searched from several starting structures in PBEsol, corrected for its size, and set against HSE06's band edges", "program": "VASP 6.6.1, with our DFT code for the band edges and the permittivity, and pydefect 0.10.1 for the correction", "known_error": "This sort of defect wasn't checked systematically, but donors' levels deeper than 0.1 eV were 0.4 eV from measured ones on average, and anion vacancies' 0.6 eV, and localised holes were up to 0.8 eV too deep; formation energies were 0.5 eV off for Schottky and Frenkel pairs, nearly all in halides, and a like calculation of neutral oxygen vacancies was 0.8 eV off."}, "notes": ["Charges from +2 to −2 were calculated, in a supercell of 64 atoms whose images lie 12.4 Å apart. There, at one mean-value k-point, away from Γ, VASP relaxed 15 defect structures with PBEsol, and then, with r²SCAN+rVV10, the best at each charge that the defect held. A relaxation stops, often at its first step in the second functional, once it is predicted to gain under 4 meV more in the first or 8 meV in the second, and that gain is counted. One that runs out of steps may have up to 50 meV left. The size correction (after Kumagai and Oba) uses a static permittivity of 9.9 to 11.7 by axis.", "The remaining notes are on the crystal's structure and ground state.", "The gap in r²SCAN+rVV10 is typically 20 to 30% too narrow, by our tests."], "caution": "Some of these results are doubtful; see the notes after them.", "values": {"host_band_gap_eV": 2.27, "stable_charges": [1, 0], "transition_levels": [{"charges": "+1/0", "above_valence_band_eV": 0.19, "below_conduction_band_eV": 2.07}], "formation_energy_with_fermi_level_at_valence_band_top_eV": {"+1": -0.22, "0": -0.03}, "formation_energy_with_fermi_level_in_mid_gap_eV": -0.03, "unpaired_electrons": {"+1": 1, "0": 0}}, "structure": {"cell": {"a": 8.6, "c": 22.118}, "sites": [["Ca", "6c", 0, 0, 0.2697], ["Ca", "18h", 0.1648, 0.8352, 0.6026], ["As", "3a", 0, 0, 0], ["P", "9e", 0.5, 0, 0], ["I", "3b", 0, 0, 0.5], ["I", "9d", 0.5, 0, 0.5]], "relaxed_in": "r²SCAN+rVV10", "starting_structure": "a calculated one from the Alexandria database"}, "ground_state": {"method": "r²SCAN+rVV10", "program": "our DFT code", "energy_above_hull_meV_per_atom": 1, "magnetic_order": "none"}, "notes_on_the_results": {"notes": ["Aligned by the mean electrostatic potential, HSE06's valence-band top lies 0.25 eV below r²SCAN+rVV10's, and its conduction-band bottom 0.19 eV above r²SCAN+rVV10's, whose gap is 1.83 eV with the supercell's settings. These values leave out spin–orbit coupling, which narrows the ground state's gap by 0.06 eV. Unless it is said below, a deep level stays put while those edges move, so its depth changes by that edge's shift.", "At the level (+1/0) the hole is localised on a pair of As that were 4.31 Å apart. Its energy is taken from the orbital that it empties, in the distorted cell with that orbital filled, since r²SCAN would spread it out, and moves with the valence-band top from r²SCAN to HSE06. In our tests holes that spread this far over their neighbours came out 0.2 to 0.3 eV too deep in a cell of the usual size.", "At a charge of 0, it has 6 Ca at 2.90 Å, where P had 6 Ca at 2.85 Å. At a charge of +1 the defect has the localised hole. It is shared by two As, which close from 4.31 to 4.12 Å and hold 29% and 23% of its orbital.", "The following capture's numbers are only for information, and aren't settled, since the carrier is loosely trapped, and in GaN such a one's emission came out 0.8 eV too low. At a charge of +1 the defect can capture an electron from the conduction-band bottom, which frees 2.08 eV. The atoms then move, by 2.5 amu^½ Å in mass-weighted distance, and give 0.35 eV to phonons, so the emission peaks at 1.72 eV. Of that relaxation, 0.12 eV is the correction for the cell's size, mostly for the ions' polarisation beyond it. The motion and its forces are only those within the cell. By the forces that set off that motion, the phonons' mean energy is 26 meV, and so the Huang–Rhys factor is 13. That makes the band 0.23 eV wide at half its height in the cold, and 0.33 eV at 300 K. The two states' parabolas cross 2.1 eV up, which is the classical barrier to capture without light. Any error in HSE06's gap passes into these energies.", "I₂ is taken as no richer than at 1000 K and 1 bar, and all else is at 0 K. With the Fermi level less than 0.22 eV above the valence-band top its energy is below zero, so it would form until it had pushed the Fermi level back. When neutral it costs about nothing, so it mixes freely with the host.", "At a charge of +1 the hole is no deeper than so loose a carrier can come out too deep, so it may not be localised at all. An electron that might trap itself beside it wasn't sought. Only the nearest neighbours are listed, so longer bonds may be left out."]}, "run_times": {"this_property": ["Our DFT code, r²SCAN single point, 2 runs (16 atoms): 11 s (25 k-points) and 24 s (108 k-points) on 4 vCPUs (Intel Xeon).", "Our DFT code, r²SCAN single point with band energies (16 atoms, 25 k-points, bands at 35 k-points): 10 s on 16 vCPUs (Intel Xeon).", "Our DFT code, r²SCAN single point with band energies, 2 runs (16 atoms): 10 s (25 k-points, bands at 3 k-points) and 22 s (50 k-points, bands at 4 k-points) on 4 vCPUs (Intel Xeon).", "Our DFT code, HSE06 single point (16 atoms, 25 k-points): 54 s on 16 vCPUs (Intel Xeon).", "Our DFT code, r²SCAN DFPT Γ-point phonons, permittivity and Born charges with their ground state (16 atoms, 50 k-points, further k-points of its own for the field's response): 1.8 min on 16 vCPUs (Intel Xeon).", "pydefect, finite-size charge corrections, 15 runs: 2 to 4 s each on 4 vCPUs (AMD EPYC), summing to 33 s.", "Its runs, timed or not, include those on the perfect crystal, and any on an element, but not those behind its hull of competing phases."]}}